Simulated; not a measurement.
{"guest": "Al", "face": "Mo(100)", "about": "Al in place of Mo, from the face inwards. That bears on whether it gathers at the face of a growing film of Mo, or is buried in it.", "method": "Plane-wave PAW DFT in VASP 6.6.1, with its usual datasets at 450 eV. rev-vdW-DF2 made the structures, from the proposals of the learned potential PET-MAD. RPBE, BEEF-vdW and r²SCAN+rVV10 are single points on those, with all lengths scaled to each one's own lattice. The face is an ideal one, in a small cell with no other defect, and energies are electronic unless they say otherwise. The slab is Mo56, 9.3 Å thick with its lowest 16 atoms held, in a cell of 0.79 nm² by 22.9 Å. Its k-mesh is 3×3 for structures and 4×4 shifted for energies, which are extrapolated from a Gaussian smearing of 0.2 eV, and have a dipole correction. The slab's runs have no spin, and each state was tested for a magnet from one start in rev-vdW-DF2. Against rev-vdW-DF2's, lengths are +0.9% in RPBE, +0.6% in BEEF-vdW, +0.0% in r²SCAN+rVV10. The guest is counted from solid Al, and the atom that it replaces from solid Mo.", "search": "One Mo atom was replaced in each of 4 of its planes. At each site, PET-MAD relaxed 32 starts up to 1.5 Å off the site, and DFT the lowest one or two that stayed within 2.4 Å of it and left the other atoms on theirs. Any structure in which whole planes of the film had slid was set aside, even if lower, since these values are for the unfaulted film. The guest may be lower between the atoms, on top of the face, or where a neighbour has filled the site, none of which is sought here, and nor is any barrier.", "known_errors": ["Our check against measurements, mostly quoted ones, had only lone atoms in pure metals, with no halogen and only two on a lattice site. It added the interstitials' zero-point energies. For the deepest H's energy against the enthalpy of solution in the bulk, in 14 cases (H), rev-vdW-DF2 was off by a mean 0.11 eV (24% of their mean size), and by 21% in the changes between them, which met our mark. The first figure is 42% in RPBE, 52% in BEEF-vdW and 23% in r²SCAN+rVV10. For the face's state against the deepest, beside the enthalpy of segregation, in 15 cases (C, S, Si and H), rev-vdW-DF2 was off by a mean 0.29 eV (23% of their mean size), and by 56% in the changes between them, which missed our mark. The first figure is 25% in RPBE, 25% in BEEF-vdW and 30% in r²SCAN+rVV10. Those on a lattice site were off by 0.70 eV (50%) and 0.75 eV (79%), against measurements that we had marked beforehand as weak.", "In random samples, the differences between a case's states and tops moved by a mean 0.01 eV (1% of their mean size) and at most 0.10 eV, in 174 cases, with two more k-points each way in rev-vdW-DF2. Lone atoms' formation energies then moved by a mean 0.01 eV (1% of their mean size) and at most 0.14 eV, in 171 cases. The Bader charges' grid wasn't tested.", "Our DFT code, a second code with its own datasets, differed on the energies between states and tops by a mean 0.02 eV (1% of their mean size) and at most 0.14 eV, in 122 cases, and in r²SCAN+rVV10 by a mean 0.02 eV (1% of their mean size) and at most 0.15 eV, in 122 cases. It didn't repeat the formation energies.", "On lattice sites, a larger slab moved those differences in rev-vdW-DF2 by a mean 0.11 eV (13% of their mean size) and at most 0.53 eV, in 18 cases, and the formation energies by a mean 0.09 eV (5% of their mean size) and at most 0.59 eV, in 20 cases.", "Between the atoms, a larger slab moved those differences in rev-vdW-DF2 by a mean 0.08 eV (4% of their mean size) and at most 0.37 eV, in 9 cases, and the formation energies by a mean 0.05 eV (4% of their mean size) and at most 0.20 eV, in 9 cases.", "With three times the starts, on the same potential, 1 of 119 states and 1 of 15 tops were new or over 0.05 eV lower."], "sites": [{"site_under_the_outermost_atoms_Å": 0.0, "the_guest_lies": "in the site", "formation_energy_eV": {"rev-vdW-DF2": -1.63, "RPBE": -1.49, "BEEF-vdW": -1.51, "r²SCAN+rVV10": -1.6, "range": "0.14 eV, 9% of their mean size", "signs": "agree"}, "energy_over_that_at_4.6_Å_eV": {"rev-vdW-DF2": -1.53, "RPBE": -1.36, "BEEF-vdW": -1.36, "r²SCAN+rVV10": -1.45, "range": "0.17 eV, 12% of their mean size", "signs": "agree"}, "in_rev-vdW-DF2": {"move_off_the_site_Å": 0.25, "height_over_the_clean_face's_outermost_atoms_Å": 0.13, "nearest_neighbours_Å": {"Mo": [2.74, 2.74, 2.74, 2.74, 3.11, 3.12, 3.12, 3.12, 3.12]}, "bader_charge_e": 0.46, "largest_move_of_a_film_atom_Å": 0.25, "it_and_its_neighbours_Å": "Al 0.00 0.00 0.13; Mo 0.00 -2.25 -1.44; Mo 2.25 0.00 -1.44; Mo -2.25 0.00 -1.44; Mo 0.00 2.25 -1.44; Mo 0.00 0.00 -2.99; Mo 2.20 2.20 -0.05; Mo -2.20 2.20 -0.05; Mo 2.20 -2.20 -0.05; Mo -2.21 -2.21 -0.05"}}, {"site_under_the_outermost_atoms_Å": 1.4, "the_guest_lies": "in the site", "formation_energy_eV": {"rev-vdW-DF2": 0.21, "RPBE": 0.21, "BEEF-vdW": 0.16, "r²SCAN+rVV10": 0.23, "range": "0.07 eV, 35% of their mean size", "signs": "agree"}, "energy_over_that_at_4.6_Å_eV": {"rev-vdW-DF2": 0.3, "RPBE": 0.34, "BEEF-vdW": 0.32, "r²SCAN+rVV10": 0.39, "range": "0.09 eV, 27% of their mean size", "signs": "agree"}, "in_rev-vdW-DF2": {"move_off_the_site_Å": 0.13, "height_over_the_clean_face's_outermost_atoms_Å": -1.31, "nearest_neighbours_Å": {"Mo": [2.83, 2.83, 2.83, 2.84, 2.86, 2.86, 2.86, 2.87, 3.1, 3.1, 3.1, 3.1, 3.24]}, "bader_charge_e": 0.65, "largest_move_of_a_film_atom_Å": 0.52, "it_and_its_neighbours_Å": "Al 0.00 0.00 -1.31; Mo 0.00 -2.24 -3.04; Mo 2.24 0.00 -3.04; Mo -2.24 0.00 -3.05; Mo 0.00 2.24 -3.05; Mo -0.01 2.51 0.05; Mo -2.51 0.02 0.05; Mo 2.52 0.02 0.05; Mo -0.01 -2.52 0.05; Mo -2.20 -2.19 -1.43; Mo 2.19 2.20 -1.43; Mo -2.19 2.19 -1.43; Mo 2.19 -2.19 -1.43; Mo 0.00 0.00 -4.55"}}, {"site_under_the_outermost_atoms_Å": 3.0, "the_guest_lies": "in the site", "formation_energy_eV": {"rev-vdW-DF2": -0.64, "RPBE": -0.67, "BEEF-vdW": -0.69, "r²SCAN+rVV10": -0.7, "range": "0.06 eV, 9% of their mean size", "signs": "agree"}, "energy_over_that_at_4.6_Å_eV": {"rev-vdW-DF2": -0.54, "RPBE": -0.54, "BEEF-vdW": -0.54, "r²SCAN+rVV10": -0.55, "range": "0.01 eV, 2% of their mean size", "signs": "agree"}, "in_rev-vdW-DF2": {"move_off_the_site_Å": 0.03, "height_over_the_clean_face's_outermost_atoms_Å": -3.06, "nearest_neighbours_Å": {"Mo": [2.73, 2.74, 2.74, 2.75, 2.75, 2.77, 2.78, 2.78, 2.95, 3.08, 3.11, 3.11, 3.14, 3.14]}, "bader_charge_e": 1.04, "largest_move_of_a_film_atom_Å": 0.17, "it_and_its_neighbours_Å": "Al 0.00 0.00 -3.06; Mo 2.24 0.00 -4.61; Mo -0.01 -2.25 -4.61; Mo -0.01 2.25 -4.61; Mo -2.26 0.00 -4.62; Mo -2.23 0.00 -1.45; Mo 2.24 0.00 -1.42; Mo -0.01 2.25 -1.43; Mo -0.01 -2.25 -1.43; Mo 0.07 0.00 -0.11; Mo -0.01 0.00 -6.14; Mo 2.19 2.21 -3.05; Mo 2.19 -2.21 -3.05; Mo -2.22 -2.22 -3.03; Mo -2.22 2.22 -3.03"}}, {"site_under_the_outermost_atoms_Å": 4.6, "the_guest_lies": "in the site", "formation_energy_eV": {"rev-vdW-DF2": -0.09, "RPBE": -0.13, "BEEF-vdW": -0.15, "r²SCAN+rVV10": -0.16, "range": "0.07 eV, 53% of their mean size", "signs": "agree"}, "in_rev-vdW-DF2": {"move_off_the_site_Å": 0.0, "height_over_the_clean_face's_outermost_atoms_Å": -4.6, "nearest_neighbours_Å": {"Mo": [2.74, 2.76, 2.76, 2.76, 2.76, 2.76, 2.76, 2.76, 3.09, 3.11, 3.11, 3.12, 3.12, 3.14]}, "bader_charge_e": 0.93, "largest_move_of_a_film_atom_Å": 0.07, "it_and_its_neighbours_Å": "Al 0.00 0.00 -4.60; Mo -2.24 0.00 -3.01; Mo 2.26 0.00 -3.02; Mo 2.25 0.00 -6.20; Mo -2.25 0.00 -6.20; Mo -0.01 -2.26 -3.02; Mo -0.01 2.26 -3.02; Mo -0.01 -2.25 -6.20; Mo -0.01 2.25 -6.20; Mo 0.02 0.00 -1.51; Mo 2.20 -2.20 -4.60; Mo 2.20 2.20 -4.60; Mo -2.21 -2.21 -4.60; Mo -2.21 2.21 -4.60; Mo 0.00 0.00 -7.73"}}], "run_times": ["rev-vdW-DF2 single points on a crystal at several volumes in VASP, 2 runs (1 atoms): 353 to 364 s each on 16 vCPUs (AMD EPYC).", "RPBE single points on a crystal at several volumes in VASP, 2 runs (1 atoms): 19 to 25 s each on 16 vCPUs (AMD EPYC).", "BEEF-vdW single points on a crystal at several volumes in VASP, 2 runs (1 atoms): 347 to 420 s each on 16 vCPUs (AMD EPYC).", "r²SCAN+rVV10 single points on a crystal at several volumes in VASP, 2 runs (1 atoms): 94 to 100 s each on 16 vCPUs (AMD EPYC).", "a search with the learned potential PET-MAD, 5 runs (56 atoms): 30 to 123 s each on 16 vCPUs (AMD EPYC, Intel Xeon).", "rev-vdW-DF2 relaxation of a slab in VASP, with the learned potential PET-MAD choosing the steps, 6 runs (56 atoms): 1,306 to 3,651 s each on 16 vCPUs (AMD EPYC, Intel Xeon).", "rev-vdW-DF2 single point on a slab in VASP, with Bader's charges by critic2, 5 runs (56 atoms): 678 to 1,481 s each on 16 vCPUs (AMD EPYC, Intel Xeon).", "RPBE, BEEF-vdW and r²SCAN+rVV10 single points on a slab in VASP, 5 runs (56 atoms): 2,405 to 3,835 s each on 16 vCPUs (AMD EPYC, Intel Xeon).", "rev-vdW-DF2 test for spin in VASP, 5 runs (56 atoms): 2,668 to 18,363 s each on 16 vCPUs (AMD EPYC, Intel Xeon)."]}